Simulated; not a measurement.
{"formula": "ZrPd2Bi", "space_group": "P4/mmm", "property": "optical response and colour of a metal", "method": {"name": "r²SCAN", "program": "dft", "known_error": "In our tests on 21 metals, its reflectance near 633 nm missed the measured one by 4 percentage points in the median, but by 19 to 28 in copper, TiN and AuAl₂, and in an earlier test by 38 in VN."}, "notes": ["The spectrum is that of independent particles, without local fields or spin–orbit coupling. The free electrons' damping isn't calculated, but taken as 0.1 eV. The transitions between bands are smeared by 0.1 eV, and their lifetimes, which would smooth peaks and dips, are left out.", "A reflectance is a flat surface's at normal incidence, and the colour is that of its mirror reflection in daylight. They and ε are means over polarisations. The film is free-standing and has that mean ε, and the sunlight is AM1.5G. The sphere is far smaller than the wavelength, and a value for a range is a mean over photon energy. The dip is the lowest clear local minimum from 390 to 750 nm, and its place is only rough.", "The lowest plasmon is taken as the first energy at which ε₁ rises through zero with an ε₂ under 2, or under 5 if that zero is sharp. The strongest peak of energy loss can lie far higher. Over 8 eV ε₁ often grazes zero, so the plasmon can be many eV wide, and another zero could have counted. Its energy hasn't been tested against measurement."], "structure": {"cell": {"a": 3.576, "c": 6.195}, "sites": [["Zr", "1a", 0, 0, 0], ["Pd", "2h", 0.5, 0.5, 0.2186], ["Bi", "1b", 0, 0, 0.5]], "relaxed_in": "r²SCAN", "starting_structure": "a calculated one from the Alexandria database"}, "values": {"unscreened_plasma_energy_of_free_electrons_eV": 4.88, "least_unscreened_plasma_energy_over_polarisations_eV": 3.28, "polarisation_of_plasmon_and_onset": "across c", "lowest_plasmon_eV": 12.44, "interband_onset_eV": null, "reflectance_percent": {"450 nm": 50, "550 nm": 48, "633 nm": 51, "650 nm": 53}, "permittivity_at_633_nm": {"ε1": 2.7, "ε2": 19}, "dip_in_reflectance": {"wavelength_nm": 520, "reflectance_percent": 48}, "interband_ε2": {"0.5 eV": 28, "0.75 eV": 21, "1 eV": 19, "1.25 eV": 21, "1.5 eV": 26, "2 eV": 18, "3 eV": 20, "5 eV": 10}, "colour_CIELAB": {"L*": 75, "a*": 2, "b*": -1, "C*": 2}, "sunlight_absorbed_by_an_opaque_piece_percent": 44, "daylight_through_a_10_nm_film_percent": 24, "width_of_hyperbolic_range_eV": 0.09, "absorption_of_a_small_sphere_in_water_um2_per_um3": {"400 to 700 nm": 12, "700 to 1350 nm": 4.9}, "mean_interband_ε2_from_800_to_2500_nm": 22}, "ground_state": {"method": "r²SCAN", "program": "dft", "energy_above_hull_meV_per_atom": 104, "magnetic_order": "none"}, "notes_on_the_results": {"notes": ["The free electrons' plasma energy is 4.88 eV (5.5 across c and 3.3 along c). The plasmon is given for light polarised across c, where the crystal conducts best. That polarisation's ε₁ first rises through zero at 1.28 eV, but with an ε₂ of 23 that is too damped to count as a plasmon. The lowest zero that is sharp, or has little loss, is the plasmon at 12.44 eV.", "Up to 8 eV, the mean ε₂ of the transitions between bands has local peaks of 26 at 1.6 eV and 21 at 2.9 eV. For light polarised across c, the ε₂ of the transitions between bands is already over 1 at 0.3 eV, the lowest energy that is looked at, so no onset is given. A clear window, in which it stays under 1 just above the plasmon, is looked for only where the plasmon lies under 5 eV.", "At 633 nm, depending on the polarisation, it reflects 49% across c and 54% along c, a contrast of 4 points by the unrounded values.", "The absorption of a small sphere of it in water has no strong, clear peak between 0.5 and 5 eV, but rises to 52 μm² per μm³ by 5 eV. The sphere's plasmon needs ε₁ near −3.5 and a small ε₂.", "From 0.66 eV to 0.75 eV the crystal is hyperbolic: ε₁ is negative for one polarisation and positive for another, and in both larger in size than ε₂. The loss matters least at 0.68 eV, where ε is −45 + 39i across c and 13 + 11i along c. Its lower end is set by the positive ε₁, and just beyond it ε is 9.9 + 10i along c. Its upper end is set by the negative ε₁, and just beyond it ε is −33 + 34i across c."]}, "run_times": {"this_property": ["r²SCAN single point with independent-particle optics (4 atoms, 720 k-points, 180-point k-mesh for the optics, 72 bands, k·p interpolation between the k-points): 35 s on 4 vCPUs (AMD EPYC)."]}}